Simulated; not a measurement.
{"material": "R-3m PtTe(0001) on P4/mmm TaRu(101)", "family": "joints between two conductors", "design": {"substrate": "TaRu", "film": "PtTe", "fit": 1}, "method": "One abrupt interface between two stoichiometric slabs in vacuum, at 0 K, with the film strained to the substrate. Indices are on the axes of each space group's standard setting. Each crystal was relaxed beforehand in r²SCAN+rVV10 in VASP. The learned potential PET-MAD ranked its faces and endings, and with D3 chose the arrangement, and but for magnetic metals and some other magnets set the film's thinning and inner displacements and each slab's far face, which DFT holds as they are. r²SCAN+rVV10 in our DFT code (PAW, 480 eV, dipole correction) relaxed up to 6 Å on each side of the interface, and the same atoms of each slab alone, for up to three pairs of endings. The values are those of the pair with the highest work of separation less the cost of its two cuts, which is the potential's less what the bare slabs gain in DFT.", "check_against_measurements": {"summary": "The works were compared with published values for 30 pairs. The 6 pairs of solid elements, whose values rest on estimated surface energies, were 0.27 J/m² off (root mean square), but the 24 of a metal on a carbide, nitride or boride, mostly measured as liquid drops and then raised by 28% (the median by which the solid metals' calculated surface energies exceed their liquids' measured surface tensions), were 1.3 J/m² too high on average, and their differences hardly beat predicting none (1.15 against 1.26 J/m²). The work functions of 41 faces, nearly all of elements, were 0.31 eV off, and 0.11 eV too low on average. Works between other compounds, and the distance, are unchecked. About a fifth of the library was added after this comparison: most of its magnets, ordered alloys and semimetals, every crystal of over 24 atoms, and those with Pr, Nd or a noble gas.", "properties": {"work of separation": {"bar": "missed, with an error in a change of 1.18 J/m², against a bar of 0.45 and 1.44 for predicting no change", "least_change_taken_as_resolved": "1.45 J/m²"}, "contact potential": {"bar": "missed, with an error in a change of 0.41 eV, against a bar of 0.30 and 0.82 for predicting no change", "least_change_taken_as_resolved": "0.45 eV"}}}, "warnings": ["Nothing tests how far the two crystals would react in time, or whether this interface could be grown. Other faces, endings or oxygen contents can give very different values."], "substrate": {"formula": "TaRu", "space_group": "P4/mmm", "lattice_lengths_A": [3.042, 3.042, 3.378], "face": "(101)", "cells_in_the_ending": 1, "outer_planes_before_relaxing": "TaRu, TaRu at 2.3 Å", "on_the_relaxed_bare_face": "each element's outermost atom lies at a depth of 0.0 Å for Ta and 0.2 Å for Ru", "bare_work_function_eV": 4.7}, "film": {"formula": "PtTe", "space_group": "R-3m", "lattice_lengths_A": [3.96, 3.96, 20.328], "face": "(0001)", "cells_in_the_ending": 1, "outer_planes_before_relaxing": "Te, Pt at 1.2 Å, Pt at 2.7 Å", "on_the_relaxed_bare_face": "each element's outermost atom lies at a depth of 0.0 Å for Te and 1.2 Å for Pt", "note": "The lattice lengths are the unstrained crystal's, and the bare levels the strained film's.", "bare_work_function_eV": 4.78}, "fit": "8 cells of PtTe(0001) on 8 of TaRu(101), with [5-4-10] along [1-3-1], in 110.6 Å² and 160 atoms; the film is strained by +4.7% and −2.7% in the plane and −0.7% along its normal", "values": {"work_of_separation_J_per_m2": 1.98, "shortest_distance_across_A": 2.62, "contact_potential_eV": 0.09}, "standard_errors": {}, "definitions": {"work_of_separation_J_per_m2": "The energy to part the interface into two relaxed slabs, with the film still strained.", "shortest_distance_across_A": "The shortest distance between an atom of the substrate and one of the film.", "contact_potential_eV": "The film's work function less the substrate's, on the bare faces that join."}, "search": ["the learned potential PET-MAD, with D3's dispersion, relaxed 32 placings, and has a work of separation of 2.40 J/m² for this one", "TaRu ends, before relaxing and in one cell of its face, in TaRu, TaRu at 2.3 Å", "PtTe ends, before relaxing and in one cell of its face, in Te, Pt at 1.2 Å, Pt at 2.7 Å"], "other_endings": [], "bonding": "shortest distance across 2.62 Å (Te–Ru, the film's atom first); contacts within 1.17 times their covalent radii and 0.7 Å of both atoms' shortest: Te–Ru 6.3 per nm² at 2.62–3.32 Å, Te–Ta 11.8 per nm² at 2.71–3.40 Å, Pt–Ta 1.8 per nm² at 3.24–3.51 Å", "structure": {"cell_A": [[-9.126, -4.546, 0.0], [6.084, -9.092, 0.0], [0.0, 0.0, 38.4]], "symbols": "Ta Ru Ta Ru Ta Ru Ta Ru Ta Ru Ta Ru Ta Ru Ta Ru Ta Ru Ta Ru Ta Ru Ta Ru Ta Ru Ta Ru Ta Ru Ta Ru Ta Ru Ta Ru Ta Ru Ta Ru Ta Ru Ta Ru Ta Ru Ta Ru Ta Ru Ta Ru Ta Ru Ta Ru Ta Ru Ta Ru Ta Ru Ta Ru Ta Ru Ta Ru Ta Ru Ta Ru Ta Ru Ta Ru Ta Ru Ta Ru Ta Ru Ta Ru Ta Ru Ta Ru Ta Ru Ta Ru Ta Ru Ta Ru Te Pt Pt Te Te Pt Pt Te Te Pt Pt Te Te Pt Pt Te Te Pt Pt Te Te Pt Pt Te Te Pt Pt Te Te Pt Pt Te Te Pt Pt Te Te Pt Pt Te Te Pt Pt Te Te Pt Pt Te Te Pt Pt Te Te Pt Pt Te Te Pt Pt Te Te Pt Pt Te", "substrate_atoms": 96, "positions_from_the_learned_potential_A": [[0.0, -10.6, 7.04], [-4.56, -3.78, 7.26], [-6.08, -3.78, 9.3], [1.52, -10.6, 9.31], [0.0, -10.65, 11.57], [-4.56, -3.83, 11.57], [-6.09, -3.96, 13.9], [1.52, -10.73, 13.71], [-0.01, -11.2, 16.03], [-4.54, -4.43, 16.25], [-6.04, -4.38, 18.43], [1.51, -11.23, 18.18], [-3.04, -6.05, 7.04], [-1.52, -8.32, 7.26], [-3.04, -8.33, 9.3], [-1.52, -6.05, 9.31], [-3.04, -6.11, 11.57], [-1.52, -8.38, 11.57], [-3.0, -8.48, 13.9], [-1.52, -6.14, 13.71], [-3.04, -6.64, 16.08], [-1.56, -9.04, 16.22], [-3.07, -8.97, 18.52], [-1.54, -6.75, 18.14], [3.04, -10.6, 7.04], [-1.52, -3.78, 7.26], [-3.04, -3.78, 9.3], [-1.52, -1.5, 9.31], [-3.04, -1.56, 11.57], [-1.52, -3.83, 11.57], [-3.05, -3.93, 13.91], [-1.53, -1.61, 13.72], [-3.03, -2.14, 16.12], [-1.54, -4.46, 16.23], [-2.98, -4.44, 18.73], [-1.53, -2.17, 18.19], [0.0, -6.05, 7.04], [1.52, -8.32, 7.26], [0.0, -8.33, 9.3], [1.52, -6.05, 9.31], [0.0, -6.11, 11.57], [1.52, -8.38, 11.57], [0.01, -8.5, 13.9], [1.52, -6.15, 13.69], [-0.0, -6.7, 16.04], [1.51, -9.03, 16.24], [-0.07, -9.03, 18.43], [1.5, -6.69, 18.15], [0.0, -1.51, 7.04], [1.52, -3.78, 7.26], [0.0, -3.78, 9.3], [-7.61, -6.05, 9.31], [-0.0, -1.56, 11.57], [1.52, -3.83, 11.57], [-0.01, -3.93, 13.9], [-7.62, -6.18, 13.72], [-0.01, -2.12, 16.08], [1.51, -4.45, 16.13], [0.01, -4.46, 18.34], [-7.58, -6.74, 18.17], [-3.04, -10.6, 7.04], [-1.52, -12.87, 7.26], [-3.04, -12.87, 9.3], [-1.52, -10.6, 9.31], [-3.04, -10.65, 11.57], [-7.6, -3.83, 11.57], [-3.06, -13.04, 13.9], [-1.53, -10.73, 13.71], [-3.08, -11.21, 16.08], [-7.6, -4.45, 16.19], [-3.06, -13.56, 18.42], [-1.55, -11.35, 18.15], [3.04, -6.05, 7.04], [4.57, -8.32, 7.26], [3.04, -8.33, 9.3], [-4.56, -10.6, 9.31], [3.04, -6.11, 11.57], [4.56, -8.38, 11.57], [3.03, -8.48, 13.91], [-4.57, -10.7, 13.7], [3.04, -6.7, 16.08], [4.54, -9.02, 16.26], [2.98, -8.99, 18.56], [-4.58, -11.27, 18.15], [-6.08, -6.05, 7.04], [-4.56, -8.32, 7.26], [-6.08, -8.33, 9.3], [-4.56, -6.05, 9.31], [-6.08, -6.11, 11.57], [-4.56, -8.38, 11.57], [-6.07, -8.48, 13.9], [-4.55, -6.16, 13.72], [-6.08, -6.61, 16.07], [-4.57, -8.99, 16.18], [-6.08, -8.98, 18.33], [-4.54, -6.72, 18.15], [-3.03, -4.3, 31.36], [-0.79, -3.73, 30.15], [-2.37, -2.03, 28.68], [-0.14, -1.46, 27.45], [-0.65, -3.75, 24.74], [-2.21, -2.06, 23.47], [-2.73, -4.33, 21.94], [-0.49, -3.7, 20.87], [-1.89, -8.28, 31.36], [0.35, -7.71, 30.15], [-1.23, -6.0, 28.68], [1.0, -5.44, 27.45], [0.5, -7.69, 24.66], [-1.1, -5.99, 23.45], [-1.46, -8.24, 22.0], [0.87, -7.66, 20.68], [-0.75, -12.25, 31.36], [-4.59, -2.6, 30.15], [-0.09, -9.98, 28.68], [2.14, -9.42, 27.45], [-4.45, -2.56, 24.71], [0.11, -9.96, 23.41], [-0.42, -12.27, 22.0], [-4.3, -2.59, 20.76], [-5.69, -7.14, 31.36], [-3.45, -6.57, 30.15], [-5.04, -4.87, 28.68], [-2.8, -4.3, 27.45], [-3.33, -6.49, 24.69], [-4.92, -4.81, 23.47], [-5.27, -7.13, 22.14], [-3.11, -6.69, 20.55], [-4.55, -11.12, 31.36], [-2.31, -10.55, 30.15], [-3.9, -8.85, 28.68], [-1.66, -8.28, 27.45], [-2.09, -10.55, 24.7], [-3.65, -8.82, 23.53], [-4.12, -11.08, 22.14], [-1.92, -10.5, 20.68], [-0.37, -1.46, 31.36], [-7.25, -5.44, 30.15], [-2.76, -12.82, 28.68], [-0.52, -12.26, 27.45], [-7.1, -5.45, 24.77], [-2.57, -12.84, 23.52], [0.02, -1.48, 22.11], [-6.89, -5.59, 20.76], [0.78, -5.43, 31.36], [3.01, -4.87, 30.15], [1.43, -3.16, 28.68], [-5.46, -7.14, 27.45], [3.24, -4.88, 24.78], [1.62, -3.2, 23.56], [1.15, -5.43, 22.09], [-5.69, -9.4, 20.97], [1.92, -9.41, 31.36], [4.15, -8.85, 30.15], [2.57, -7.14, 28.68], [-4.32, -11.12, 27.45], [4.3, -8.89, 24.72], [2.77, -7.14, 23.52], [2.37, -9.4, 21.96], [4.69, -8.74, 20.81]], "relaxed_positions_A": [[0.0, -10.6, 7.04], [-4.56, -3.78, 7.26], [-6.08, -3.78, 9.3], [1.52, -10.6, 9.31], [0.0, -10.65, 11.57], [-4.56, -3.83, 11.57], [-6.08, -3.94, 13.93], [1.52, -10.7, 13.69], [-0.0, -11.18, 16.01], [-4.53, -4.42, 16.26], [-6.06, -4.37, 18.4], [1.53, -11.22, 18.22], [-3.04, -6.05, 7.04], [-1.52, -8.32, 7.26], [-3.04, -8.33, 9.3], [-1.52, -6.05, 9.31], [-3.04, -6.11, 11.57], [-1.52, -8.38, 11.57], [-3.03, -8.49, 13.92], [-1.52, -6.14, 13.68], [-3.04, -6.63, 16.06], [-1.54, -9.0, 16.23], [-3.05, -8.94, 18.5], [-1.54, -6.69, 18.17], [3.04, -10.6, 7.04], [-1.52, -3.78, 7.26], [-3.04, -3.78, 9.3], [-1.52, -1.5, 9.31], [-3.04, -1.56, 11.57], [-1.52, -3.83, 11.57], [-3.04, -3.94, 13.93], [-1.53, -1.6, 13.69], [-3.03, -2.11, 16.08], [-1.53, -4.44, 16.24], [-2.95, -4.4, 18.68], [-1.53, -2.12, 18.18], [0.0, -6.05, 7.04], [1.52, -8.32, 7.26], [0.0, -8.33, 9.3], [1.52, -6.05, 9.31], [0.0, -6.11, 11.57], [1.52, -8.38, 11.57], [-0.0, -8.48, 13.93], [1.52, -6.15, 13.68], [0.01, -6.67, 16.02], [1.53, -9.0, 16.26], [-0.09, -8.99, 18.41], [1.5, -6.64, 18.19], [0.0, -1.51, 7.04], [1.52, -3.78, 7.26], [0.0, -3.78, 9.3], [-7.61, -6.05, 9.31], [0.0, -1.56, 11.57], [1.52, -3.83, 11.57], [-0.0, -3.93, 13.93], [-7.61, -6.14, 13.68], [-0.01, -2.1, 16.04], [1.54, -4.43, 16.16], [0.05, -4.43, 18.34], [-7.55, -6.72, 18.21], [-3.04, -10.6, 7.04], [-1.52, -12.87, 7.26], [-3.04, -12.87, 9.3], [-1.52, -10.6, 9.31], [-3.04, -10.65, 11.57], [-7.6, -3.83, 11.57], [-3.05, -13.03, 13.92], [-1.53, -10.7, 13.68], [-3.06, -11.2, 16.06], [-7.6, -4.43, 16.2], [-3.06, -13.54, 18.38], [-1.55, -11.36, 18.18], [3.04, -6.05, 7.04], [4.57, -8.32, 7.26], [3.04, -8.33, 9.3], [-4.56, -10.6, 9.31], [3.04, -6.11, 11.57], [4.56, -8.38, 11.57], [3.02, -8.48, 13.94], [-4.57, -10.69, 13.68], [3.06, -6.67, 16.08], [4.54, -8.99, 16.24], [2.97, -8.99, 18.54], [-4.58, -11.26, 18.19], [-6.08, -6.05, 7.04], [-4.56, -8.32, 7.26], [-6.08, -8.33, 9.3], [-4.56, -6.05, 9.31], [-6.08, -6.11, 11.57], [-4.56, -8.38, 11.57], [-6.08, -8.47, 13.93], [-4.56, -6.14, 13.68], [-6.08, -6.62, 16.05], [-4.55, -8.97, 16.21], [-6.06, -8.94, 18.36], [-4.5, -6.66, 18.18], [-3.04, -4.24, 31.38], [-0.81, -3.67, 30.18], [-2.39, -1.97, 28.71], [-0.16, -1.4, 27.48], [-0.64, -3.77, 24.74], [-2.22, -2.05, 23.49], [-2.75, -4.32, 21.91], [-0.48, -3.7, 20.9], [-1.9, -8.22, 31.38], [0.33, -7.65, 30.18], [-1.25, -5.95, 28.71], [0.98, -5.38, 27.48], [0.48, -7.69, 24.65], [-1.13, -5.99, 23.43], [-1.47, -8.25, 21.95], [0.89, -7.64, 20.67], [-0.76, -12.2, 31.38], [-4.61, -2.54, 30.18], [-0.11, -9.92, 28.71], [2.12, -9.36, 27.48], [-4.45, -2.53, 24.72], [0.11, -9.95, 23.4], [-0.42, -12.28, 22.01], [-4.32, -2.55, 20.79], [-5.71, -7.08, 31.38], [-3.47, -6.52, 30.18], [-5.05, -4.81, 28.71], [-2.82, -4.24, 27.48], [-3.35, -6.47, 24.69], [-4.91, -4.78, 23.49], [-5.23, -7.12, 22.2], [-3.1, -6.66, 20.53], [-4.57, -11.06, 31.38], [-2.33, -10.49, 30.18], [-3.91, -8.79, 28.71], [-1.68, -8.22, 27.48], [-2.07, -10.55, 24.69], [-3.64, -8.81, 23.55], [-4.11, -11.11, 22.2], [-1.97, -10.53, 20.68], [-0.38, -1.4, 31.38], [-7.27, -5.38, 30.18], [-2.77, -12.77, 28.71], [-0.54, -12.2, 27.48], [-7.09, -5.45, 24.8], [-2.55, -12.86, 23.55], [0.04, -1.49, 22.16], [-6.85, -5.65, 20.76], [0.76, -5.38, 31.38], [2.99, -4.81, 30.18], [1.41, -3.11, 28.71], [-5.48, -7.09, 27.48], [3.26, -4.88, 24.81], [1.63, -3.2, 23.6], [1.15, -5.42, 22.14], [-5.7, -9.4, 21.03], [1.9, -9.35, 31.38], [4.14, -8.79, 30.18], [2.55, -7.08, 28.71], [-4.34, -11.06, 27.48], [4.31, -8.9, 24.73], [2.77, -7.15, 23.56], [2.38, -9.38, 21.97], [4.74, -8.76, 20.84]], "largest_force_eV_per_A": 0.055}, "run_times": ["structure search with the learned potential PET-MAD and D3 (160 atoms): 284 s on 16 vCPUs (AMD EPYC).", "r²SCAN+rVV10 relaxation of a slab in our DFT code, 3 runs (64 to 160 atoms): 136 to 472 s each on 16 vCPUs (AMD EPYC, Intel Xeon).", "r²SCAN+rVV10 single point of a slab in our DFT code (160 atoms): 238 s on 60 vCPUs (AMD EPYC).", "r²SCAN+rVV10 single point of a slab in our DFT code, 2 runs (64 to 96 atoms): 102 to 542 s each on 16 vCPUs (AMD EPYC, Intel Xeon)."]}